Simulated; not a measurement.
{"formula": "KRhNpS3", "space_group": "Cmcm", "property": "magnetic ordering temperature, exchange couplings and magnons", "method": {"name": "r²SCAN linear response, with a classical Monte Carlo", "program": "The DFT code and UppASD 6.0.2", "known_error": "Our tests had too few crystals with such spins to give its error."}, "notes": ["The spins are turned slightly, with all the electrons free to relax, and the energy is mapped on E = −Σ J e·e over pairs of unit vectors, so a positive J favours parallel spins.", "The response is on a k-mesh of 60 points, with 252 empty bands and a smearing of 0.05 eV.", "The Curie–Weiss temperature is much rougher than an ordering temperature, and can have the wrong sign where couplings compete.", "With the same couplings, quantum spins S would have mean-field and Curie–Weiss temperatures (S + 1)/S times as large as these classical ones.", "The remaining notes are on the crystal's structure and ground state.", "A partly filled 5f shell has several states in r²SCAN, and a calculation can end in one that is up to 0.1 eV per atom above the lowest, with another gap and another ranking of the magnetic orders.", "The ground state's moments on neptunium are the spins alone, without the orbital moments that spin–orbit coupling brings. The real moments on neptunium, and their order, may be quite different, or they may vanish.", "r²SCAN puts the filled 5f levels of neptunium too high and the empty ones too low, so the real gap may be much wider than r²SCAN's.", "The ground state's two gaps alone don't show whether spin–orbit coupling has inverted the bands.", "r²SCAN can choose the wrong magnetic order, or give one to a crystal that really has none."], "caution": "Some of these results are doubtful; see the notes after them.", "structure": {"cell": {"a": 3.964, "b": 13.706, "c": 10.508}, "sites": [["K", "4c", 0, 0.2652, 0.25], ["Rh", "4c", 0, 0.5458, 0.25], ["Np", "4a", 0, 0, 0], ["S", "4c", 0, 0.958, 0.25], ["S", "8f", 0, 0.3703, 0.5526]], "relaxed_in": "r²SCAN", "starting_structure": "a calculated one from the Open Quantum Materials Database"}, "values": {"neel_temperature_K": null}, "ground_state": {"method": "r²SCAN", "program": "dft", "energy_above_hull_meV_per_atom": 122, "magnetic_order": "antiferromagnetic"}, "notes_on_the_results": {"notes": ["Because of the f moments of Np, none of the figures below is given as a value.", "In this calculation it is an insulator, with a gap of 0.20 eV. That is judged on a k-mesh, between whose points so narrow a gap may close. Its spins are Np 3.38 μB, with what they induce around them. Spin–orbit coupling is left out, and the functional describes the f moments of Np badly, so what follows may be far from the truth.", "The chief couplings in meV, each with the first atom's number of such neighbours and how their spins lie: Np–Np −2.13 (2 at 3.96 Å, opposed), +5.01 (2 at 5.25 Å, parallel), −3.22 (4 at 6.58 Å, opposed), −0.12 (2 at 7.13 Å, opposed), +0.08 (2 at 7.13 Å, parallel), +0.25 (2 at 7.93 Å, parallel), +0.25 (4 at 9.51 Å, parallel). They are chosen by strength, number and nearness, and the strongest left out is Np–Np −1.01 (2 at 11.89 Å, opposed).", "All of one atom's couplings add up to: Np +30.2 meV. In such a sum each counts as positive where it favours this order. The model fades them out between 7 and 14 Å, and each sum is of the faded ones, though the chief couplings are given whole. In the model, parallel spins lie 18 meV per spin above this order, with the structure held.", "In the model this order is stable against every small turn, so no spiral, canting or other order lies lower.", "In a classical Monte Carlo (UppASD) it orders at 66 K, against 115 K in mean field. In one direction its order has next to no stiffness, since its layers or chains are hardly coupled or since couplings cancel, and a lone layer or chain of such spins never quite orders. So the Monte Carlo's figure is only an estimate: the temperature at which the order spreads across the finite sample that was simulated, or across one of its layers. Whether and where the real crystal orders would depend on its anisotropy and on quantum fluctuations, which are left out. The Curie–Weiss temperature is −24 K for these classical spins.", "Magnons, by UppASD's linear spin-wave theory without anisotropy: their band is 23 meV wide, and long waves travel at 10 km/s in the fastest direction and 1.9 in the slowest.", "In our tests this response put near neighbours' couplings up to about 4 meV too far in favour of the order that it started from. With couplings as weak as these, that can decide whether the order is stable, and raise its temperature and its magnons' energies and speeds.", "The remaining notes are on the crystal's structure and ground state.", "In its magnetic order, a distortion shifts atoms by up to 0.01 Å, which is averaged out in the structure that is given."]}, "run_times": {"this_property": ["r²SCAN single point (24 atoms, 36 k-points, spin-polarised, light settings): 65 s on 16 vCPUs (Intel Xeon).", "r²SCAN single point with exchange couplings (24 atoms, 60 k-points, spin-polarised): 18 min on 32 vCPUs (Intel Xeon).", "UppASD, classical Heisenberg Monte Carlo temperature scan with the model's ground state and spin waves (4 spins and 168 couplings per cell, supercells of some thousands of spins): 74 s on 16 vCPUs (AMD EPYC).", "Together these used 10 vCPU-hours."]}}